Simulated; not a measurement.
{"formula": "TbHS", "space_group": "P-6m2", "property": "effective masses", "method": {"name": "r²SCAN without spin–orbit coupling or phonons, as the bare bands' conductivity masses, averaged over each edge's carriers at 300 K", "program": "Our DFT code and BoltzTraP2 26.3.1", "known_error": "We have no test with 4f electrons in the core, and in our tests against HSE06 with spin–orbit coupling, r²SCAN's mean masses were 8% off for the electrons of 12 semiconductors and 13% off for the holes of nine, which were mostly too light."}, "notes": ["A carrier's mass is the harmonic mean over directions.", "The distance to the next band is the least at one k-point, among the states within 0.1 eV of the edge.", "Real 4f levels, which are left out, can lie within the gap, and then take the place of a band edge.", "The remaining notes are on the crystal's structure and ground state.", "Tb is calculated as trivalent, with its 4f electrons held in the core, so their moment and levels are left out. Its PAW file is pslibrary's, regenerated with an added f projector that was set by agreement with VASP.", "The gap in r²SCAN is usually too narrow, but the 4f levels that are left out, above all Pr's and Tb's, can really lie inside a wide gap, and make the real one narrower still."], "structure": {"cell": {"a": 3.757, "c": 3.756}, "sites": [["Tb", "1a", 0, 0, 0], ["H", "1c", "1/3", "2/3", 0], ["S", "1f", "2/3", "1/3", 0.5]], "relaxed_in": "r²SCAN", "starting_structure": "a calculated one from the Open Quantum Materials Database"}, "values": {"electron_mass_mₑ": 0.3, "electron_masses_by_direction_mₑ": {"in the ab plane": 0.25, "along c": 0.52}, "electron_density_of_states_mass_mₑ": 0.32, "effective_density_of_conduction_states_at_300_K_per_cm3": 4.5e+18, "conduction_bottom_at": "Γ", "distance_to_the_next_conduction_band_eV": 2.16, "hole_mass_mₑ": 0.27, "hole_masses_by_direction_mₑ": {"in the ab plane": 0.19, "along c": 1.2}, "hole_density_of_states_mass_mₑ": 0.34, "effective_density_of_valence_states_at_300_K_per_cm3": 4.9e+18, "valence_top_at": "A", "distance_to_the_next_valence_band_eV": 1.3}, "ground_state": {"method": "r²SCAN", "program": "our DFT code", "energy_above_hull_meV_per_atom": 0, "magnetic_order_without_4f_moments": "none"}, "run_times": {"this_property": ["Our DFT code, r²SCAN single point with band energies, 6 runs (3 atoms, 6×6×6 k-mesh): from 5 s (bands at 66 k-points) to 9 s (bands at 320 k-points) on 4 vCPUs (Intel Xeon), summing to 40 s.", "BoltzTraP2, band interpolation and Boltzmann transport (3 atoms, 3 bands, 274 irreducible k-points): 58 s on 4 vCPUs (Intel Xeon).", "Together these used 6.5 vCPU-minutes."]}}